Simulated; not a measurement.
{"what": "the Zr 3d, Hf 4f and O 1s XPS lines at a defect", "defect": "a vacancy of O", "place": "4.0 Å from the electrode's outer plane at interface 2, in the orthorhombic Hf₀.₅Zr₀.₅O₂", "stack": "orthorhombic Hf₀.₅Zr₀.₅O₂ between TiN(111) electrodes with 5.6 more O per nm²", "series": ["XPS lines: A vacancy of O (4-fold in the interior), in a stack of orthorhombic Hf₀.₅Zr₀.₅O₂ between TiN(111) electrodes with 5.6 more O per nm², by its depth"], "model": "The clean cell has 374 atoms and an area of 160 Å², with sides of 15.2 and 10.5 Å. It repeats the electrode and the oxide with no vacuum, so it's a shorted capacitor with two interfaces, whose outer planes of metal are 18.1 Å apart. The electrode is 7 atomic planes of rock-salt TiN(111), ending in Ti. It's strained by +1.6% and +1.3% in the plane, to fit the oxide, which has r²SCAN's lattice. The oxide has 9 O atoms beyond its formula for each interface. Its interior is polarised across the layers, from interface 2 towards interface 1, and its planes of Hf and Zr alternate. From interface 1 to 2, its planes of 12 cations have 20, 24, 25, 24, 24, 24 and 21 O atoms before, between and after them. The oxide's first layer at interface 1 is polarised the other way, which makes a head-to-head wall about 5 Å in, with an extra O atom. The learned potential PET-MAD annealed its faces from 2200 K, with springs that kept the electrode whole and the layers from mixing. r²SCAN took the lowest of 3 such stacks, tried 14 local disturbances on it (none of the last round lowered it by over 0.06 eV), and relaxed its atoms and period. It is one model, and a real interface has many structures. The Zr atoms at the head-to-head wall can trap electrons, which then count in the charge state of a defect beside them.", "method": "XPS binding energies by ΔSCF in VASP 6.6.1, with plane waves to 420 eV and PAW potentials, in the meta-GGA r²SCAN, the meta-GGA LAK and the GGA PBEsol, each self-consistent. A binding energy is the total energy with one core electron taken from one atom, less the ground state's, with the atoms held. The valence electrons relax about the hole. The hole is spherical and has no spin, and the other core electrons are frozen, so there are no multiplets, spin–orbit splittings, satellites or widths. The structures were relaxed beforehand in our DFT code's r²SCAN. The runs have the one k-point (¼, ¼, 0), 0.2 eV of Gaussian smearing and no spin. The electron goes to the Fermi level, so the cell stays neutral. The hole's periodic images are removed by this study's own model of a Gaussian charge between grounded plates, with the oxide's calculated optical permittivity. The metal's electrons screen the hole, partly on its own atom, whose gain is counted in the bands within about 1 eV of the Fermi level. Holes are made only in the metal and within about 5.5 Å of it, since in so small a cell a further one and its images can pull the oxide's conduction band down to the Fermi level. The defect has the lowest form that a search found near its site, from starts that were built by rule or proposed by learned potentials. It's named as it was built, and its bonds show what it became. Only a few of the added and near atoms have a hole. Most near ones were picked for a bond to an added atom or for the largest change of their potential in our DFT code, so they aren't typical. The Fermi level sets its charge. Its own images are removed by that model too, with the static permittivity and a charge that is fitted to the far atoms' levels. The PAW files are Hf_sv_GW, N, O, Ti_sv and Zr_sv. Where mixing didn't settle, a run went on by direct minimisation, and any error from FEXCP is that first try's.", "known_errors": "Against measurements, this study's HSE06 values (r²SCAN's at metals) were off on average by 0.32 eV (28.4%) in 55 shifts of atoms at interfaces or defects (with the right sign in 50 of the 51 of 0.3 eV or more), 0.33 eV (12.1%) in 16 shifts between layers (with the right sign in 16 of the 16 of 0.3 eV or more) and 0.42 eV (42% of a typical shift of 1 eV) in 38 lines counted from another element's or from a metal's Fermi level. Our marks are 25% with nine right signs in ten for each of the first two groups, and 0.5 eV for the third. By those, the first misses. Without GeO₂'s values, whose miss led us to change Ge's PAW file, the first group was 0.29 eV (26.6%) off, and the first misses. 49 more measured values have no calculated one. A measured peak's assignment to a bonding is itself often inferred, and some were measured on another shell, as Ga's and Ge's 3d. Of the shifts in the first two groups, O's 12 were 0.50 eV (32.1%) off. As a test of the frozen core, HSE06's shifts between gas molecules were set against all-electron ΔSCF in PySCF: Zr 3d was, in one shift, 0.09 eV (4%) too large; Hf 4f was, on average over 3 shifts, 0.29 eV (21%) too large; O 1s was, on average over 15 shifts, 0.02 eV (1%) off. The oxide's binding energies include this model's interface dipole, and are probably too high: against 18 measurements, such stacks' barriers for electrons in our DFT code's HSE06 were 0.8 eV off on average (25%) with oxidised interfaces and 1.3 eV (42%) with stoichiometric ones, mostly too low. In r²SCAN, in two stacks on Ru, a 4 × 4 mesh of k-points lowered the metal's line by 0.12 to 0.13 eV, which can be most of a metal atom's shift, and six of the oxide's by up to 0.06 eV (6% of a shift of 1 eV). In four stacks, twice the area moved eight of the oxide's lines by −0.07 to +0.12 eV. It raised most those whose hole draws part of an electron into the oxide, as happens where the barrier is low. ", "notes": ["The oxide's first layer at interface 1 is polarised the other way, which makes a head-to-head wall about 5 Å in, with an extra O atom. The Zr atoms at the head-to-head wall can trap electrons, which then count in the charge state of a defect beside them.", "No value is given where the hole and its periodic images pull an empty level of the oxide down to the Fermi level, and so draw electrons from the metal, which sudden photoemission need not do. That is so in r²SCAN, LAK and PBEsol for Hf299 in the clean stack, Hf303 in the clean stack, Hf308 in the clean stack, Zr199 in the clean stack, Zr193 in the clean stack, Zr194 in the clean stack, O186 in the clean stack, O174 in the clean stack, Hf307 in the clean stack and Hf307 with the defect.", "A hole within 3.5 Å of the metal can take much of an electron from it. Its value is then that of this well-screened state, which lies up to about 1 eV under the poorly screened one, may hold only part of the line's intensity, and doesn't count in a mean line. That is so in r²SCAN, LAK and PBEsol for Zr341 in the clean stack and Zr341 with the defect."], "conventions": "A shift is positive where the binding energy is higher, and counts from a layer's mean line in the clean stack: Zr 3d, Hf 4f and O 1s from that of the orthorhombic Hf₀.₅Zr₀.₅O₂. A mean line is that of the layer's regular inner atoms, with their mean initial state and the mean screening of up to three of them. In the oxide they are those 3 to 5.5 Å from the metal, which screens them more than it would a thick film, and so unevenly that this zero is uncertain by a few tenths of an eV. A shift's initial-state part is that of the core's Kohn–Sham level in the ground state, and its final-state part is the rest, which comes from how the hole is screened. Each binding energy is calculated as a difference from the same line in a gas, and put on an absolute scale by the measured O 1s at 539.9 eV in H₂O (as given in Huang, J. Chem. Theory Comput., 20, 7990, 2024). A shift uses no measured value. Bader charges are our DFT code's, in r²SCAN, without the hole. Atoms keep their numbers in the clean stack. A depth counts from the plane that divides two layers, which an interface's own atoms can lie on either side of. Added atoms follow the last. A change is an atom's binding energy with the defect, less its own in the clean stack. Places in Å count from the defect's centre, with z across the layers.", "mean_lines_of_the_clean_stack": [{"line": "Hf 4f", "layer": "orthorhombic Hf₀.₅Zr₀.₅O₂", "inner_atoms": 12, "of_which_a_hole_counts_in_the_mean": 0, "shift_eV": "the zero", "standard_deviation_of_their_initial_state_shifts_in_PBEsol_eV": 0.11}, {"line": "Zr 3d", "layer": "orthorhombic Hf₀.₅Zr₀.₅O₂", "inner_atoms": 12, "of_which_a_hole_counts_in_the_mean": 0, "shift_eV": "the zero", "standard_deviation_of_their_initial_state_shifts_in_PBEsol_eV": 0.15}, {"line": "O 1s", "layer": "orthorhombic Hf₀.₅Zr₀.₅O₂", "inner_atoms": 49, "of_which_a_hole_counts_in_the_mean": 1, "shift_eV": "the zero", "O 1s binding energy from the Fermi level, eV": {"r²SCAN": 531.78, "LAK": 531.75, "PBEsol": 531.77}, "standard_deviation_of_their_initial_state_shifts_in_PBEsol_eV": 0.37, "part of the line that is screening by the other layers, in the continuum model, eV": -0.31}], "the_same_atoms_in_the_clean_stack": [{"atom": "Zr341", "place": "3.0 Å into the orthorhombic Hf₀.₅Zr₀.₅O₂ from the electrode's outer plane at interface 2", "bonds_angstrom": {"O331": 2.002, "O311": 2.083, "O346": 2.088, "O348": 2.125, "O330": 2.188, "O310": 2.209}, "bader_charge": 2.63, "Zr 3d binding energy from the Fermi level, less that of gaseous ZrF₄ from the vacuum, eV": {"r²SCAN": -9.04, "LAK": -8.97, "PBEsol": -8.99}, "its_gain_of_electrons_with_the_hole_in_r²SCAN": 0.86}, {"atom": "Hf307", "place": "5.4 Å into the orthorhombic Hf₀.₅Zr₀.₅O₂ from the electrode's outer plane at interface 2", "bonds_angstrom": {"O294": 2.032, "O309": 2.078, "O330": 2.083, "O276": 2.116, "O293": 2.189, "O273": 2.263, "O311": 2.299}, "bader_charge": 2.73}, {"atom": "O309", "place": "4.1 Å into the orthorhombic Hf₀.₅Zr₀.₅O₂ from the electrode's outer plane at interface 2", "bonds_angstrom": {"Hf307": 2.078, "Zr334": 2.142, "Hf298": 2.281, "Zr343": 2.337}, "bader_charge": -1.37, "O 1s shift, eV": {"r²SCAN": -0.3, "LAK": -0.3, "PBEsol": -0.29}, "parts_of_PBEsol's_shift_eV": {"initial_state": -0.28, "final_state": -0.01}, "O 1s binding energy from the Fermi level, eV": {"r²SCAN": 531.48, "LAK": 531.45, "PBEsol": 531.48}, "its_gain_of_electrons_with_the_hole_in_r²SCAN": 0.0}], "with_the_defect": [{"place": "4.0 Å into the orthorhombic Hf₀.₅Zr₀.₅O₂ from the electrode's outer plane at interface 2", "atoms_with_a_hole": [{"atom": "Zr341", "which": "2.1 Å from the defect's centre", "place": "3.0 Å into the orthorhombic Hf₀.₅Zr₀.₅O₂ from the electrode's outer plane at interface 2", "bonds_angstrom": {"O331": 2.006, "O346": 2.113, "O330": 2.148, "O348": 2.165, "O310": 2.194}, "bader_charge": 1.9, "Zr 3d binding energy from the Fermi level, less that of gaseous ZrF₄ from the vacuum, eV": {"r²SCAN": -9.62, "LAK": -9.54, "PBEsol": -9.53}, "its_gain_of_electrons_with_the_hole_in_r²SCAN": 0.69, "change_eV": {"r²SCAN": -0.59, "LAK": -0.57, "PBEsol": -0.54}, "parts_of_PBEsol's_change_eV": {"initial_state": -0.36, "final_state": -0.18}}, {"atom": "Hf307", "which": "2.3 Å from the defect's centre", "place": "5.4 Å into the orthorhombic Hf₀.₅Zr₀.₅O₂ from the electrode's outer plane at interface 2", "bonds_angstrom": {"O294": 2.051, "O309": 2.054, "O330": 2.061, "O276": 2.102, "O293": 2.199, "O273": 2.28}, "bader_charge": 2.57}, {"atom": "O309", "which": "2.5 Å from the defect's centre", "place": "4.1 Å into the orthorhombic Hf₀.₅Zr₀.₅O₂ from the electrode's outer plane at interface 2", "bonds_angstrom": {"Hf307": 2.054, "Zr334": 2.105, "Hf298": 2.303, "Zr343": 2.461}, "bader_charge": -1.39, "O 1s shift, eV": {"r²SCAN": -0.35, "LAK": -0.36, "PBEsol": -0.34}, "parts_of_PBEsol's_shift_eV": {"initial_state": -0.22, "final_state": -0.12}, "O 1s binding energy from the Fermi level, eV": {"r²SCAN": 531.43, "LAK": 531.4, "PBEsol": 531.43}, "its_gain_of_electrons_with_the_hole_in_r²SCAN": 0.0, "change_eV": {"r²SCAN": -0.05, "LAK": -0.06, "PBEsol": -0.05}, "parts_of_PBEsol's_change_eV": {"initial_state": 0.06, "final_state": -0.11}}], "near_atoms_angstrom": {"Zr341": [-1.37, -1.13, 1.07], "Hf297": [0.94, -1.41, -1.39], "Hf307": [-1.35, 1.24, -1.35], "Zr334": [1.12, 1.74, 1.29], "O309": [-0.28, 2.46, -0.1], "O330": [-2.43, 0.56, 0.28], "O276": [0.01, 0.19, -2.56], "O322": [2.59, 0.62, 0.36], "O323": [1.91, -1.91, 0.32], "O310": [-0.38, -2.7, -0.1], "O371": [1.13, 0.22, 2.76], "O293": [-2.44, -0.47, -2.22], "O346": [-0.32, -2.15, 2.59], "O285": [2.65, -0.48, -2.1], "O348": [-1.96, -0.02, 2.82], "O331": [-2.98, -2.06, 0.32], "O274": [-0.36, -2.45, -2.67]}, "PBEsol's initial-state changes of the near atoms' lines, with no hole, eV": {"Zr341 3d": -0.36, "Hf297 4f": -0.12, "Hf307 4f": -0.25, "Zr334 3d": -0.29, "O309 1s": 0.06, "O330 1s": 0.12, "O276 1s": 0.13, "O322 1s": 0.07, "O323 1s": 0.03, "O310 1s": 0.06, "O371 1s": 0.03, "O293 1s": 0.01, "O346 1s": -0.03, "O285 1s": -0.04, "O348 1s": -0.05, "O331 1s": 0.01, "O274 1s": 0.01}}], "agreement_of_the_functionals_on_the_changes": {"margin": 0.1, "all methods": {"on_each_atom's_sign": {"agree": 1, "disagree": 0, "too_close_to_tell": 1}, "on_each_pair's_order": {"agree": 1, "disagree": 0}}, "LAK against r²SCAN": {"on_each_atom's_sign": {"agree": 1, "disagree": 0, "too_close_to_tell": 1}, "on_each_pair's_order": {"agree": 1, "disagree": 0}, "mean_difference": 0.005, "mean_absolute_difference_as_percent_of_the_mean_size": 4.7, "mean_absolute_difference_in_changes_between_atoms_as_percent_of_their_mean_size": 5.6}, "PBEsol against r²SCAN": {"on_each_atom's_sign": {"agree": 1, "disagree": 0, "too_close_to_tell": 1}, "on_each_pair's_order": {"agree": 1, "disagree": 0}, "mean_difference": 0.025, "mean_absolute_difference_as_percent_of_the_mean_size": 7.8, "mean_absolute_difference_in_changes_between_atoms_as_percent_of_their_mean_size": 9.3}}, "median minutes for one hole on 32 CPUs, with each functional starting from the last one's orbitals": {"PBEsol": 29.4, "r²SCAN": 27.3, "LAK": 24.6}, "run_times": ["single points of the ground state in VASP, in PBEsol, then r²SCAN, then LAK, 2 runs (373 to 374 atoms): 4,307 to 4,543 s each on 32 vCPUs (AMD EPYC).", "single points with a core hole in VASP, in PBEsol, then r²SCAN, then LAK, 15 runs (373 to 374 atoms): 2,725 to 12,591 s each on 32 vCPUs (AMD EPYC, Intel Xeon)."]}